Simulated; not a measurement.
{"formula": "La2Co3RuP4", "space_group": "P-4m2", "property": "plasma frequency and Fermi velocity", "method": {"name": "r²SCAN", "program": "The DFT code and BoltzTraP2 26.3.1", "known_error": "In our tests on 28 metals, its plasma frequencies missed the measured ones by 13% in the median and were mostly too high, most of all in the magnets Fe and FeSn, at 1.7 and 2.6 times the measured."}, "notes": ["BoltzTraP2 interpolated the bands from 135 irreducible k-points. The sums over the Fermi surface are at 300 K, without spin–orbit coupling. The plasma frequency is Drude's, unscreened. All electrons are taken to have one mean free path λ, which isn't calculated. Correlations that make electrons heavier are left out.", "The remaining notes are on the crystal's structure and ground state.", "r²SCAN puts the magnetic metals Cr, Fe and Co too low in energy beside many of their compounds, so one that has been made can seem unstable, most of all where that element is among its competing phases."], "structure": {"cell": {"a": 4.047, "c": 9.371}, "sites": [["La", "2g", 0, 0.5, 0.2626], ["Co", "1a", 0, 0, 0], ["Co", "2g", 0, 0.5, 0.6071], ["Ru", "1b", 0.5, 0.5, 0], ["P", "1c", 0.5, 0.5, 0.5], ["P", "1d", 0, 0, 0.5], ["P", "2g", 0, 0.5, 0.8671]], "relaxed_in": "r²SCAN", "starting_structure": "a calculated one from the Alexandria database"}, "values": {"plasma_frequency_eV": 3.4, "rms_fermi_velocity_1e5_m_per_s": 3.86, "resistivity_times_mean_free_path_1e-16_ohm_m2": 17.8, "lowest_plasma_frequency_eV": 1.76, "highest_plasma_frequency_eV": 3.97, "resistivity_times_mean_free_path_along_best_axis_1e-16_ohm_m2": 13.2, "resistivity_times_mean_free_path_along_worst_axis_1e-16_ohm_m2": 58.6}, "ground_state": {"method": "r²SCAN", "program": "dft", "energy_above_hull_meV_per_atom": 71, "magnetic_order": "none"}, "notes_on_the_results": {"notes": ["The plasma frequency is 3.97 eV in the ab plane and 1.76 along c, with a root mean square of 3.40. On their own k-mesh, these sums have 0.46 states per eV and atom at the Fermi level.", "The resistivity times λ is 13.2 × 10⁻¹⁶ Ω m² in the ab plane and 58.6 along c, with a harmonic mean of 17.8."]}, "run_times": {"this_property": ["r²SCAN single point with band energies (10 atoms, 294 k-points, bands at 60 k-points): 19 s on 4 vCPUs (AMD EPYC).", "r²SCAN single point with band energies, 2 runs (10 atoms, 294 k-points): 12 s (bands at 135 k-points) and 18 s (bands at 320 k-points) on 16 vCPUs (AMD EPYC).", "BoltzTraP2, band interpolation and Boltzmann transport, 2 runs (10 atoms, 7 bands): 4 s (60 irreducible k-points) and 4 s (135 irreducible k-points) on 4 vCPUs (AMD EPYC).", "Together these used 9.8 vCPU-minutes."]}}